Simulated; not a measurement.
{"formula": "Sr2CuO2(CO3)", "space_group": "I4/m", "property": "surface energy and band edges", "of": {"face": "(0 0 1)", "termination": "half a plane of O, with half a plane of O4C4 at 1.12 Å, half a plane of O at 2.24 Å and Sr at 3.05 Å beneath it as cut"}, "method": {"name": "r²SCAN on a slab, with HSE06 for the band edges that are marked so", "program": "dft", "known_error": "Magnets with a gap are untested, and on ten faces of other crystals ionisation energies were on average 0.8 eV too low in r²SCAN and 0.4 eV off in HSE06, and up to 1.7 and 1.1 too low."}, "notes": ["The slab was started in the crystal's magnetic order, and no other was tried at the face.", "The band edges are the crystal's own, and leave out the face's states in the gap.", "The moments are sizes, for each element's outermost atoms, however deep those lie. Each is within a sphere whose radius is about 0.4 of its atom's shortest bond, so a change in that bond at the face changes the value by that alone.", "The cut isn't flat, but goes round some atoms.", "The slab's atoms weren't shaken in DFT, so any distortion that orders the orbitals at the face may have been missed. In our tests with a U on six faces whose ions have a choice of orbitals, shaking lowered two surface energies, by 12 and 23%.", "The slab is bare and stoichiometric. A learned potential (PET-OMat) chose its cut and starting positions, from which r²SCAN relaxed it, with its middle held. A reconstruction may have been missed.", "The remaining notes are on the crystal's structure and ground state.", "r²SCAN can choose the wrong magnetic order, or give one to a crystal that really has none."], "caution": "Some of these results are doubtful; see the notes after them.", "structure": {"cell": {"a": 7.788, "c": 15.051}, "sites": [["Sr", "4e", 0, 0, 0.1284], ["Sr", "4e", 0, 0, 0.3518], ["Sr", "8g", 0, 0.5, 0.1356], ["Cu", "8f", 0.25, 0.25, 0.25], ["C", "8h", 0.2447, 0.2642, 0], ["O", "8h", 0.0783, 0.266, 0], ["O", "16i", 0.0001, 0.2499, 0.2397], ["O", "16i", 0.1744, 0.2367, 0.4258]], "relaxed_in": "r²SCAN", "starting_structure": "a calculated one from the Materials Project", "slab": {"atoms": 108, "thickness_A": 22.6, "surface_cell": {"a": 7.79, "b": 7.79, "gamma": 90.0}}}, "values": {"surface_energy_J_per_m2": 0.7, "ionisation_energy_eV": 5.98, "electron_affinity_eV": 5.43, "ionisation_energy_hse06_eV": 6.96, "electron_affinity_hse06_eV": 4.2, "gap_at_face_eV": 0.33, "empty_surface_states_below_conduction_bottom_eV": 0.21, "tensile_surface_stress_averaged_over_directions_N_per_m": -1.3, "outer_atoms_move_out_from_slab_middle_A": {"O": {"least": -1.77, "greatest": -1.61}}, "moment_within_spheres_of_topmost_atoms_μB": {"Cu": 0.49}, "their_moment_within_spheres_in_the_crystal_μB": {"Cu": 0.5}}, "ground_state": {"method": "r²SCAN", "program": "dft", "energy_above_hull_meV_per_atom": 23, "magnetic_order": "antiferromagnetic"}, "notes_on_the_results": {"notes": ["Relaxing moves O atoms by up to 2.5 Å, so the values are of a face that has rearranged, and may no longer end as it was cut.", "The surface stress isn't converged with thickness: a thinner slab gives -1.1 N/m.", "The cut breaks 26.4 Sr–O (2.55 to 2.90 Å) bonds per nm², besides 6.6 Cu–O (2.71 Å) contacts, for the two new faces together.", "The remaining notes are on the crystal's structure and ground state.", "The crystal's relaxation began in space group I-4 with 36 atoms in the primitive cell, and ended within 0.03 Å of the higher symmetry of space group I4/m.", "Without a U, the gap in r²SCAN of a compound with moments on an open d shell can be several times too narrow."]}, "run_times": {"this_property": ["The learned potential PET-OMat, first guess at the structure, which DFT may not use (36 atoms): 14 s on 4 vCPUs (AMD EPYC).", "The learned potential PET-OMat, screening and relaxations of candidate slabs, 5 runs: from 9 s (at most 96 atoms) to 18 min (at most 200 atoms, 11 faces) on 16 vCPUs (Intel Xeon), summing to 33 min.", "r²SCAN relaxation in a fixed cell, 9 runs (spin-polarised, cell with vacuum): from 2.2 min (72 atoms, 9 k-points, 6 steps) to 13 min (108 atoms, 6 k-points, 20 steps) on 16 vCPUs (AMD EPYC), summing to 52 min.", "r²SCAN single point, 19 runs (spin-polarised): from 56 s (72 atoms, 6 k-points, cell with vacuum) to 15 min (180 atoms, 12 k-points, cell with vacuum) on 16 vCPUs (AMD EPYC), summing to 78 min.", "r²SCAN single point, 3 runs (180 atoms, spin-polarised, cell with vacuum): from 7.8 min (12 k-points) to 18 min (30 k-points) on 32 vCPUs, summing to 39 min.", "r²SCAN single point with band energies, 6 runs (spin-polarised): from 16 s (36 atoms, 16 k-points, bands at 1 k-point) to 20 min (180 atoms, 12 k-points, bands at 14 k-points, cell with vacuum) on 16 vCPUs, summing to 53 min.", "HSE06 single point with band energies (36 atoms, 16 k-points, bands at 1 k-point, spin-polarised): 2.0 min on 16 vCPUs (AMD EPYC).", "HSE06 single point, 3 runs (72 atoms, spin-polarised, cell with vacuum): from 6.8 min (6 k-points) to 10 min (9 k-points) on 16 vCPUs (AMD EPYC), summing to 26 min.", "Together these used 86 vCPU-hours.", "These runs were for 5 cuts of its faces together."]}}